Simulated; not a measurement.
{"formula": "NiRhS4", "space_group": "P2_1/c", "property": "orbital make-up of the electronic states", "method": {"name": "r²SCAN, with Löwdin's projections of the states", "program": "our DFT code", "known_error": "In our tests on 61 crystals, our DFT code and VASP agreed within 0.05 eV on a centre and 1 point on a share nine times in ten, but another choice of orbitals often changes a share by 10 to 60% of itself, and typically moves a centre by 0.1 eV, or by 0.3 for an early metal's d and 0.7 for a metal's p."}, "notes": ["Our DFT code projects the states on free atoms' orbitals, made orthogonal by Löwdin's method, and our own script averages over energy, so counts and shares are approximate.", "A shell's centre is the mean energy of the middle 80% of its filled states, over all its element's atoms, and its marks are the means around their 10% and 90% points. Its count includes its share of the bonds, so a formally empty shell has one too.", "Energies are from the Fermi level, and states are counted down to −12 eV, or −17 for S 3p. A shell may have gaps between its marks, so its centre is a mean and needn't be a level. Weight in a distant band can pull a mark far out, and the centre too.", "Densities of states are of both spins, and are converged to about 5%, except beside narrow peaks and in dips. Those at the Fermi level are averaged over about 0.1 eV, so beside a steep edge they take in its tail.", "The rest of the states lies in shells that aren't named, such as most elements' outer s, or in no orbital, as between the atoms. Most metals' empty p shells aren't projected on, so their neighbours' counts and shares take in part of that weight.", "The remaining notes are on the crystal's structure and ground state.", "Without a U, r²SCAN can turn an insulating sulfide or selenide with moments into a metal, as r²SCAN did GaV₄S₈ in our tests, though most such metals had no gap in HSE06 either.", "r²SCAN can give a metal moments that are too large, or that the real one lacks, and can choose the wrong order."], "structure": {"cell": {"a": 5.731, "b": 5.677, "c": 5.699, "beta": 90.81}, "sites": [["Ni", "2a", 0, 0, 0], ["Rh", "2d", 0.5, 0, 0.5], ["S", "4e", 0.1047, 0.1063, 0.3948], ["S", "4e", 0.3936, 0.6075, 0.3911]], "relaxed_in": "r²SCAN", "starting_structure": "a calculated one from the Alexandria database"}, "values": {"filled_shells": {"Ni 3d": {"electrons_per_atom": 8.6, "centre_eV": -2.95, "lower_mark_eV": -5.1, "upper_mark_eV": -1.6}, "Rh 4d": {"electrons_per_atom": 8.0, "centre_eV": -3.8, "lower_mark_eV": -6.8, "upper_mark_eV": -2.0}, "S 3p": {"electrons_per_atom": 4.2, "centre_eV": -5.67, "lower_mark_eV": -8.3, "upper_mark_eV": -2.5}}, "states_at_the_fermi_level_per_eV_per_atom": 0.46, "mean_states_per_eV_per_atom_in_ranges_from_the_fermi_level": {"−1.5 to 0 eV": 0.25, "−0.3 to 0 eV": 0.47, "0 to 0.3 eV": 0.55, "0 to 1.5 eV": 0.58}, "shares_at_the_fermi_level_percent": {"Ni 3d": 33, "Rh 4d": 29, "S 3p": 28, "the rest": 10}, "states_at_the_fermi_level_per_eV_per_atom_of_its_element": {"Ni 3d": 0.92, "Rh 4d": 0.82, "S 3p": 0.19}}, "ground_state": {"method": "r²SCAN", "program": "our DFT code", "energy_above_hull_meV_per_atom": 48, "magnetic_order": "antiferromagnetic"}, "notes_on_the_results": {"notes": ["Within 1.5 eV of the Fermi level the density of states, per eV and atom and averaged over about 0.1 eV, is highest (0.90) at +0.50 eV. It stays above half of that from −0.23 to +1.03 eV. Within 1.5 eV of the Fermi level it is lowest (0.008) at −0.60 eV."]}, "run_times": {"this_property": ["Our DFT code, r²SCAN single point with density of states (12 atoms, 6×6×6 k-mesh, 12×12×12 k-mesh for the density of states, spin-polarised): 2.5 min on 16 vCPUs (AMD EPYC)."]}}